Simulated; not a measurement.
{"formula": "KErS2", "space_group": "R-3m", "property": "refractive index and optical absorption", "method": {"name": "r²SCAN+rVV10 by independent particles, moved to HSE06's gap, without excitons, local fields, phonons or spin–orbit coupling", "program": "our DFT code"}, "notes": ["The 4f electrons of Er are held in the core, so every transition from or to them is missing, and the real crystal can absorb light below these onsets.", "The onsets share the error of HSE06's gap. In our tests on six semiconductors with 4f electrons in the core, HSE06's gap was narrower than the measured one, mostly an edge of absorption, by 0.35 eV on average and by up to 0.6.", "Coordinates of k are in the reciprocal axes of the conventional cell.", "The remaining notes are on the crystal's structure and ground state.", "Er is calculated as trivalent, with its 4f electrons held in the core, so their moment and levels are left out. Its PAW file is pslibrary's, regenerated with an added f projector that was set by agreement with VASP.", "The gap in r²SCAN+rVV10 is usually too narrow, but the 4f levels that are left out, above all Pr's and Tb's, can really lie inside a wide gap, and make the real one narrower still."], "structure": {"cell": {"a": 3.978, "c": 21.777}, "sites": [["K", "3a", 0, 0, 0], ["Er", "3b", 0, 0, 0.5], ["S", "6c", 0, 0, 0.2341]], "relaxed_in": "r²SCAN+rVV10", "starting_structure": "a measured one from the Crystallography Open Database"}, "values": {"refractive_index_at_long_wavelengths": 2.15, "electronic_permittivity": 4.61, "refractive_index_at_589_nm": 2.24, "refractive_index_at_589_nm_by_polarisation": {"across c": 2.28, "along c": 2.16}, "birefringence_at_long_wavelengths": 0.096, "birefringence_at_589_nm": 0.119, "abbe_number": 17, "onset_of_direct_absorption_at_1_per_μm_eV": 4.09, "onset_above_band_gap_eV": 0.83, "onset_of_direct_absorption_at_10_per_μm_eV": 4.15, "direct_absorption_at_589_nm_per_μm": 0, "efficiency_of_an_ideal_solar_cell_0.5_μm_thick_by_direct_absorption_percent": 0.0}, "ground_state": {"method": "r²SCAN+rVV10", "program": "our DFT code", "energy_above_hull_meV_per_atom": 0, "magnetic_order_without_4f_moments": "none"}, "notes_on_the_results": {"notes": ["Every transition is moved up by 0.67 eV, which makes the least direct gap 4.09 eV, as in HSE06. The band gap in HSE06 is 3.26 eV, and without phonons nothing is absorbed between the two.", "The transition across r²SCAN+rVV10's least direct gap, at the zone-boundary point k = (0, 0.5, 1), is allowed: its Kane energy 2|p|²/m is 2.44 eV, as a mean over polarisations (3.7 across c and 0.00 along c). Another strong transition lies only 0.06 eV higher, and isn't counted.", "The polarisations' onsets lie close together: their spread, from where one reaches 1 per μm to where all do, is 0.02 eV.", "Up to 11 eV, the mean ε₂, smoothed, has peaks of 7.3 at 4.8 eV, 7.9 at 7.5 eV and 7.3 at 8.6 eV."], "on_the_method": {"known_error": "We have no test with 4f electrons held in the core, and in our tests on 54 other crystals with direct gaps over 1.2 eV, it missed the refractive index measured below the gap by 3% on average."}}, "run_times": {"this_property": ["Our DFT code, HSE06 single point with band energies (4 atoms, 108 k-points, bands at 3 k-points): 18 s on 16 vCPUs (AMD EPYC).", "Our DFT code, r²SCAN+rVV10 single point with independent-particle optics, 2 runs (4 atoms, 196 k-points): 7 s (1 k-point for the optics, 14 empty bands) and 33 s (24 empty bands) on 4 vCPUs (AMD EPYC).", "Together these used 7.5 vCPU-minutes."]}}